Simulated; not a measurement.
{"formula": "Au2BiSb", "space_group": "Pmmn", "property": "band gap", "method": {"name": "HSE06, without phonons or spin–orbit coupling, but for the values that name the coupling", "program": "dft", "known_error": "In our tests HSE06 closed several narrow gaps, of up to 0.3 eV, and an optical one of 0.75 eV. A zero can also be false where the real crystal has a lower symmetry."}, "values": {"band_gap_eV": 0.0, "band_gap_with_spin_orbit_eV": 0.0}, "structure": {"origin_choice": 2, "cell": {"a": 4.481, "b": 5.564, "c": 7.772}, "sites": [["Au", "4e", 0.25, 0.5007, 0.2331], ["Bi", "2a", 0.25, 0.25, 0.5802], ["Sb", "2b", 0.25, 0.75, 0.9095]], "relaxed_in": "r²SCAN+rVV10", "starting_structure": "a calculated one from the Alexandria database"}, "ground_state": {"method": "r²SCAN+rVV10", "program": "dft", "energy_above_hull_meV_per_atom": 29, "band_gap_eV": 0.0, "band_gap_with_spin_orbit_eV": 0.0, "magnetic_order": "none"}, "notes_on_the_results": {"notes": ["When HSE06 is made self-consistent with spin–orbit coupling, there is still no gap."]}, "run_times": {"this_property": ["HSE06 single point with band energies (8 atoms, 90 k-points, bands at 13 k-points): 31 s on 16 vCPUs (AMD EPYC).", "r²SCAN+SOC single point with band energies (8 atoms, 144 k-points, with a search for the band edges over many further k-points): 16 s on 16 vCPUs (AMD EPYC).", "HSE06+SOC single point with band energies (8 atoms, 90 k-points, bands at 2 k-points): 2.6 min on 32 vCPUs (AMD EPYC).", "r²SCAN single point, 2 runs (8 atoms): 7 s (48 k-points) and 19 s (480 k-points) on 4 vCPUs (AMD EPYC).", "r²SCAN single point with band energies (8 atoms, 224 k-points, bands at 212 k-points): 11 s on 16 vCPUs (AMD EPYC).", "Together these used 99 vCPU-minutes."]}}